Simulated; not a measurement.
{"formula": "La3SnO6", "space_group": "R-3", "property": "surface energy and band edges", "of": {"face": "(0 0 0 1)", "terminations": ["3 O, with 3 O at 0.42 Å and 3 La at 0.65 Å beneath it as cut", "Sn, with 3 O at 0.84 Å beneath it as cut"]}, "method": {"name": "r²SCAN on a slab", "program": "dft"}, "notes": ["The cut breaks 6.5 La–O (2.35 Å) and 3.3 Sn–O (2.10 Å) bonds per nm², for the two new faces together.", "The slab's two sides differ, so its energy and stress are their means, and any pair of numbers is in the order of the terminations.", "The slab is bare and stoichiometric. A learned potential (PET-OMat) chose its cut.", "The values leave out spin–orbit coupling.", "The remaining notes are on the crystal's structure and ground state.", "The gap in r²SCAN is typically 20 to 30% too narrow, by our tests."], "caution": "Some of these results are doubtful; see the notes after them.", "values": {"mean_surface_energy_J_per_m2": null, "ionisation_energy_eV": null, "electron_affinity_eV": null}, "structure": {"cell": {"a": 10.299, "c": 11.44}, "sites": [["La", "18f", 0.0394, 0.2662, 0.203], ["Sn", "3a", 0, 0, 0], ["Sn", "3b", 0, 0, 0.5], ["O", "18f", 0.0274, 0.1756, 0.8899], ["O", "18f", 0.0363, 0.2359, 0.4068]], "relaxed_in": "r²SCAN", "starting_structure": "a calculated one from the Alexandria database", "slab": {"atoms": 100, "thickness_A": 19.1, "surface_cell": {"a": 10.3, "b": 10.3, "gamma": 60.0}}}, "ground_state": {"method": "r²SCAN", "program": "dft", "energy_above_hull_meV_per_atom": 104, "magnetic_order": "none"}, "notes_on_the_results": {"notes": ["As cut, the slab has an electric field inside, from a polar cut or from charge that passes between its sides, and it wasn't relaxed. Another termination of this face needn't have one. Such a field tilts a slab's levels, and makes its energy depend on its thickness. So its figures are unreliable, and none is given as a value."], "on_the_method": {"known_error": "None applies, since it gives no value."}}, "run_times": {"this_property": ["The learned potential PET-OMat, first guess at the structure, which DFT may not use (20 atoms): 13 s on 4 vCPUs (AMD EPYC).", "The learned potential PET-OMat, screening and relaxations of candidate slabs, 3 runs (at most 128 atoms): from 1.9 min (1 face) to 12 min (14 faces) on 16 vCPUs (AMD EPYC), summing to 16 min.", "r²SCAN single point, 4 runs: from 12 s (20 atoms, 28 k-points) to 2.1 min (100 atoms, 4 k-points, cell with vacuum) on 4 vCPUs, summing to 3.2 min.", "r²SCAN single point, 5 runs: from 39 s (80 atoms, 6 k-points, cell with vacuum) to 5.2 min (200 atoms, 4 k-points, cell with vacuum) on 16 vCPUs, summing to 12 min.", "r²SCAN relaxation in a fixed cell, 2 runs (cell with vacuum): 6 s (80 atoms, 6 k-points, 8 steps) and 9 s (120 atoms, 2 k-points, 12 steps) on one H100 GPU.", "r²SCAN relaxation in a fixed cell (200 atoms, 2 k-points, cell with vacuum, 12 steps): 4.5 min on 16 vCPUs (AMD EPYC).", "r²SCAN single point with band energies (200 atoms, 4 k-points, bands at 14 k-points, cell with vacuum): 6.2 min on 16 vCPUs (AMD EPYC).", "r²SCAN single point with band energies (20 atoms, 3×3×3 k-mesh, bands at 1 k-point): 5 s on 4 vCPUs (AMD EPYC 9R45).", "HSE06 single point with band energies (20 atoms, 32 k-points, bands at 2 k-points): 31 s on 16 vCPUs (AMD EPYC).", "r²SCAN single point with band energies (20 atoms, 32 k-points, bands at 1 k-point): 7 s on 4 vCPUs (AMD EPYC).", "r²SCAN single point with band energies, 3 runs (cell with vacuum): from 84 s (60 atoms, 9 k-points, bands at 20 k-points) to 4.8 min (160 atoms, 3 k-points, bands at 11 k-points) on 16 vCPUs (Intel Xeon), summing to 11 min.", "r²SCAN single point (120 atoms, 2 k-points, cell with vacuum): 4 s on one H100 GPU.", "r²SCAN single point, 7 runs (cell with vacuum): from 27 s (40 atoms, 9 k-points) to 1.7 min (160 atoms, 3 k-points) on 16 vCPUs (Intel Xeon), summing to 6.0 min.", "r²SCAN single point, 3 runs: from 19 s (20 atoms, 36 k-points) to 33 s (40 atoms, 4 k-points, cell with vacuum) on 4 vCPUs (Intel Xeon), summing to 78 s.", "HSE06 single point, 3 runs (cell with vacuum): from 64 s (40 atoms, 4 k-points) to 4.3 min (120 atoms, 2 k-points) on 16 vCPUs, summing to 7.4 min.", "r²SCAN relaxation in a fixed cell, 5 runs (cell with vacuum): from 50 s (40 atoms, 9 k-points, 12 steps) to 4.3 min (120 atoms, 6 k-points, 11 steps) on 16 vCPUs (Intel Xeon), summing to 13 min.", "Together these used 21 vCPU-hours and 18 s of an H100.", "These runs were for 5 cuts of its faces together."]}}